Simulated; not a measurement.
{"formula": "NaGdAs2O7", "space_group": "C2", "property": "Mössbauer parameters", "of": {"nucleus": "155Gd"}, "method": {"name": "r²SCAN", "program": "dft", "known_error": "In our tests its isomer shifts missed 17 measured ones by 0.02 mm/s on average, of a range of 0.7."}, "notes": ["The parameters are for atoms at rest. Velocities are for the γ ray of 86.5 keV. The coupling is eQVzz, for the ground level's tabulated quadrupole moment Q of +1270 mb (Stone, IAEA, INDC(NDS)-0833, 2021).", "The isomer shift is against a source in SmPd₃, from the density at the nucleus by a straight line that is fitted to the measured shifts of 17 sites. Thirteen of those sites are in closely related silicides, and none is in an oxide. In our tests on three metals, Vzz was 0.4 to 1.6 times the measured one.", "Spin–orbit coupling is left out, which can move the gradients at and beside Gd. In our tests it moved some heavy elements' by next to nothing, and Bi's in Bi₂Se₃ by over half.", "The gradients are those of the magnetic state, whose order, uneven filling of the orbitals or slight distortion can give a site a gradient or an asymmetry that the structure's symmetry forbids.", "The remaining notes are on the crystal's structure and ground state.", "The gap in r²SCAN is typically 20 to 30% too narrow, by our tests.", "r²SCAN can choose the wrong magnetic order, or give one to a crystal that really has none."], "caution": "The crystal's structure or ground state is in some doubt; see the notes after the results.", "structure": {"cell": {"a": 7.156, "b": 9.29, "c": 4.999, "beta": 102.15}, "sites": [["Na", "2a", 0, 0, 0], ["Gd", "2a", 0, 0.6157, 0], ["As", "4c", 0.2127, 0.2898, 0.415], ["O", "2b", 0, 0.2292, 0.5], ["O", "4c", 0.1296, 0.8013, 0.2882], ["O", "4c", 0.1831, 0.4464, 0.2504], ["O", "4c", 0.2485, 0.6538, 0.7858]], "relaxed_in": "r²SCAN", "starting_structure": "a calculated one from the Alexandria database"}, "values": {"sites": {"Gd": {"isomer_shift_mm_per_s": 0.52, "quadrupole_coupling_mm_per_s": 2.68, "Vzz_1e21_V_per_m2": 6.09, "asymmetry": 0.27, "Vzz_axis": "at 62° to its shortest bond (to O)"}}}, "ground_state": {"method": "r²SCAN", "program": "dft", "energy_above_hull_meV_per_atom": 27, "magnetic_order": "ferromagnetic", "kind_of_order_is_decided_in_this_method": false}, "notes_on_the_results": {"notes": ["No hyperfine field is given, since in our tests at Eu and Gd its contact part was 3 to 8 times the whole measured field.", "The remaining notes are on the crystal's structure and ground state.", "The magnetic order is undecided, since the lowest states are too close to rank with confidence.", "The gap depends on the order: in r²SCAN and on the same k-points, another state, with opposed spins and no net moment, has a gap that is 0.07 eV wider."]}, "run_times": {"this_property": ["r²SCAN single point with electric field gradients (11 atoms, 256 k-points, spin-polarised): 66 s on 16 vCPUs (Intel Xeon)."]}}